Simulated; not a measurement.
{"formula": "PdAuSb", "space_group": "I4mm", "property": "plasma frequency and Fermi velocity", "method": {"name": "r²SCAN", "program": "The DFT code and BoltzTraP2 26.3.1", "known_error": "In our tests on 28 metals, its plasma frequencies missed the measured ones by 13% in the median and were mostly too high, most of all in the magnets Fe and FeSn, at 1.7 and 2.6 times the measured."}, "notes": ["BoltzTraP2 interpolated the bands from 330 irreducible k-points. The sums over the Fermi surface are at 300 K, without spin–orbit coupling. The plasma frequency is Drude's, unscreened. All electrons are taken to have one mean free path λ, which isn't calculated. Correlations that make electrons heavier are left out."], "values": {"plasma_frequency_eV": 6.73, "rms_fermi_velocity_1e5_m_per_s": 9.55, "resistivity_times_mean_free_path_1e-16_ohm_m2": 10.8, "lowest_plasma_frequency_eV": 6.01, "highest_plasma_frequency_eV": 7.07, "resistivity_times_mean_free_path_along_best_axis_1e-16_ohm_m2": 10.1, "resistivity_times_mean_free_path_along_worst_axis_1e-16_ohm_m2": 12.6}, "structure": {"cell": {"a": 3.633, "c": 8.533}, "sites": [["Pd", "2a", 0, 0, 0], ["Au", "2a", 0, 0, 0.3324], ["Sb", "2a", 0, 0, 0.6532]], "relaxed_in": "r²SCAN", "starting_structure": "a calculated one from the Alexandria database"}, "ground_state": {"method": "r²SCAN", "program": "dft", "energy_above_hull_meV_per_atom": 133, "magnetic_order": "none"}, "notes_on_the_results": {"notes": ["The plasma frequency is 7.07 eV in the ab plane and 6.01 along c, with a root mean square of 6.73. On their own k-mesh, these sums have 0.36 states per eV and atom at the Fermi level.", "The resistivity times λ is 10.1 × 10⁻¹⁶ Ω m² in the ab plane and 12.6 along c, with a harmonic mean of 10.8."]}, "run_times": {"this_property": ["r²SCAN single point with band energies, 3 runs (3 atoms, 864 k-points): from 16 s (bands at 153 k-points) to 28 s (bands at 320 k-points) on 4 vCPUs (Intel Xeon), summing to 69 s.", "BoltzTraP2, band interpolation and Boltzmann transport, 2 runs (3 atoms, 3 bands): 6 s (153 irreducible k-points) and 6 s (330 irreducible k-points) on 4 vCPUs (AMD EPYC).", "Together these used 5.4 vCPU-minutes."]}}